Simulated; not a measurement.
{"film": "amorphous In–Ga oxide (In:Ga = 1:5)", "defect": "one added H", "method": "Plane-wave PAW DFT in VASP 6.6.1, with the potentials In_d, Ga_d_GW, Zn, O and H, at 450 eV, in a periodic amorphous cell of about 72 metal atoms, made self-consistent at the one k-point (¼, ¼, ¼). Each run begins with a rough one in PBEsol, which in a charged cell gives a BRMIX warning, as it starts from neutral atoms. Every run is a single point at a structure that r²SCAN relaxed in our DFT code, in a cell that a learned potential had quenched. A defect's structure is a minimum from a search about one site. It needn't be the lowest there, nor its charge the stable one. The cell has one defect for about 100 O, and a uniform background cancels any charge. Its O are matched to the perfect film's by the least movement, which also names any vacant site, and a distance from the defect is from the nearest of that site and its H. r²SCAN and LAK are meta-GGAs, and HSE06 is a screened hybrid. A shift is a core electron's binding energy, as XPS sees it, less its element's mean in the perfect cell. An initial-state shift has no hole, and is that of the depth of r²SCAN's 1s level, for the metals too. A shift with the hole comes from the cost in total energy of taking an electron from one atom's O 1s, In 3d, Ga 2p or Zn 2p shell and out of the cell, while the valence electrons relax, without spin, and the atoms and the other core electrons are held. That cost less the 1s level's depth is set against its mean over eight O, or two atoms of that metal, drawn at random from the perfect cell, and the difference is added to the initial-state shift. A defect's cell is aligned with the perfect one on the levels of the half of the atoms that lie furthest from the defect. The atoms described are any hydroxyl's O, the nearest metal to any H on metal and, where electrons are trapped, the nearby metal or pair of metals whose spheres gain most s electrons in r²SCAN. Beside an H, those must also match the metals that hold the electrons in our DFT code. If that leaves no O or no metal, the most changed one is added, which is that within 4 Å whose 1s level the defect moves most, up or down. In, Ga and Zn count as bonded to O within 2.65, 2.35 and 2.5 Å, and to H within 2.45, 2.2 and 2.25, and H to O within 1.3.", "film's_making": "The film is modelled by 8 cubic, periodic and stoichiometric cells of 180 atoms, with no surface and no hydrogen of their own. A learned potential cooled each from a melt, at 10 K/ps from 1,900 to 700 K, at no pressure. r²SCAN relaxed the cells to zero pressure, though a cube keeps a shear stress of about 1 GPa, and aged them: it put a vacancy (neutral, and +2) or a proton at each O, or a hydride beside each metal atom, relaxed, undid that and relaxed again, and kept any form that was over 0.04 eV lower with no O–O or metal–metal bond. A wider search can still find lower ones. A sputtered or ALD film isn't made so, and its structure may differ.", "known_errors": "An initial-state shift can have the wrong sign beside a defect: in our first 450 or so defects, r²SCAN's hole added 0.4 to 1.0 eV at a hydroxyl, and took 0.3 to 1.0 eV from a metal with trapped electrons, 0.2 ± 0.1 from a hydride's metal and 0.1 ± 0.2 from an O beside a vacancy. Beside a charged defect that was alone, with no free carriers, the shifts would be roughly 0.2 eV higher for each positive charge and lower for each negative one, which can be 100% of them, and that isn't added. The few drawn atoms leave the zero of the shifts with a hole unsure by about 0.04 eV, or 8% of a shift of 0.5 eV. In five defects' cells, a cutoff of 600 eV or four k-points moved r²SCAN's shifts by at most 0.01 eV, or 2% of their mean size. Between gases, such shifts were within about 5% of those of PySCF with all electrons, though each metal had only two or three gases. No larger cell was tried, and no second code has repeated a film.", "lab_check": "Against hydroxyls' measured O 1s shifts in eight crystalline hydroxides and oxyhydroxides, r²SCAN's were 14% (0.16 eV) off on average, mostly too small, which passes our bar of 25%. LAK's and HSE06's were 12% off. In amorphous InGaZnO₄, ZnGa₂O₄ and ZnAl₂O₄, seven separations of O 1s from a metal's line, less the same in that metal's own oxide, were 92% (0.23 eV) off in r²SCAN, which misses that bar, though the sources themselves scatter by 0.1 to 0.3 eV. The shifts of metal–metal bonds in GaSe and InSe had the right sign and were 33% too small, but are too few for a test. No shift at a vacancy or a hydride was checked.", "series": "XPS shifts: added H atoms in amorphous In–Ga oxide (In:Ga = 1:5)", "cell": {"name": "cell 1, site 151", "atoms_with_no_defect": "In12 Ga60 O108", "side_Å": 12.97, "film's_density_g/cm³": 5.5}, "charge": "−1", "hydrogen_is": "H on metal", "atoms_within_4_Å_of_the_defect_or_described_below,_by_their_numbers_in_this_cell,_xyz_in_Å": "H 180: 0.00 0.00 0.00; Ga 71: -0.95 -0.72 -1.08; O 98: -2.48 0.33 -0.19; Ga 46: -1.67 1.93 0.33; O 151: -0.35 0.43 -2.66; O 169: 0.29 -2.08 -1.76; O 85: -1.54 -2.28 0.06; O 157: 2.47 -1.28 0.28; O 177: -0.52 2.66 -0.97; O 127: -0.90 1.88 2.02; Ga 53: -1.13 -2.24 1.84; Ga 55: 0.54 2.06 -2.44; Ga 50: 0.96 2.03 2.37; Ga 57: 2.01 -2.33 -1.14; O 126: 0.60 -2.32 2.44; Ga 64: 3.36 0.29 0.59; O 163: 0.59 0.38 3.36; O 122: 2.96 1.62 -0.72; O 125: 2.59 1.17 1.98; O 175: -2.06 -0.91 2.78; Ga 27: -1.20 0.59 3.51; O 79: -2.37 -1.26 -2.71; Ga 59: 2.28 -2.58 1.66", "about_this_form": ["This form came from a search for H on metal, which usually isn't the lowest at this charge: in r²SCAN a hydroxyl beside a metal–metal bond is often lower."], "atoms": [{"line": "O 1s of atom 98", "is": "the most changed O within 4 Å", "neighbours_(and_how_many_O_each_metal_has)": "Ga at 1.84 Å (5 O), Ga at 1.86 Å (4 O), Ga at 2.06 Å (5 O)", "from_the_defect_Å": 2.51, "in_the_perfect_film": "Ga at 1.89 Å (4 O), Ga at 1.91 Å (5 O), Ga at 1.97 Å (5 O)", "moved_from_there_Å": 0.16, "initial-state_shift_in_r²SCAN_eV": -0.09, "of_which_the_change_from_the_perfect_film_eV": -0.75, "shift_with_the_hole_eV": {"r²SCAN": -0.16, "LAK": -0.15, "HSE06": -0.17}}, {"line": "Ga 2p of atom 71", "is": "the nearest metal to an H on metal", "neighbours": "O at 1.96, 2.02, 2.04, 2.06 and 2.23 Å; H at 1.61 Å; nearest metal Ga at 2.99 Å", "from_the_defect_Å": 1.61, "in_the_perfect_film": "O at 1.91, 1.92, 1.97, 1.97 and 1.98 Å; nearest metal Ga at 2.79 Å", "moved_from_there_Å": 0.43, "initial-state_shift_in_r²SCAN_eV": -0.31, "of_which_the_change_from_the_perfect_film_eV": -0.79, "shift_with_the_hole_eV": {"r²SCAN": -0.48, "LAK": -0.43, "HSE06": -0.49}}], "other_atoms_within_4_Å": {"columns": "the atom (and its neighbours), its distance from the defect in Å, its initial-state shift in r²SCAN, and the change in that from the perfect film, in eV", "rows": ["Ga 46 (4 O) 2.57 -0.20 -0.16", "O 151 (Ga3) 2.71 -0.43 -0.21", "O 169 (InGa2) 2.74 -0.30 -0.32", "O 85 (Ga3) 2.75 0.25 -0.50", "O 157 (Ga3) 2.79 -0.07 -0.21", "O 177 (Ga3) 2.88 -0.18 -0.02", "O 127 (Ga3) 2.90 -0.24 -0.08", "Ga 53 (4 O) 3.11 0.05 -0.20", "Ga 55 (5 O) 3.24 0.03 -0.06", "Ga 50 (5 O) 3.27 -0.51 0.02", "Ga 57 (4 O) 3.29 -0.30 -0.20", "O 126 (InGa2) 3.42 0.24 -0.08", "Ga 64 (4 O) 3.42 -0.56 -0.09", "O 163 (Ga3) 3.43 -0.84 -0.49", "O 122 (Ga3) 3.45 0.32 0.42", "O 125 (Ga3) 3.47 -0.67 -0.12", "O 175 (Ga3) 3.58 0.62 -0.11", "Ga 27 (5 O) 3.76 -0.01 -0.22", "O 79 (Ga3) 3.82 -0.36 -0.62", "Ga 59 (5 O) 3.82 -0.05 -0.10"]}, "initial-state_shifts_in_r²SCAN_of_the_cell's_108_O": {"mean_change_from_the_perfect_film_of_the_13_within_4_Å_eV": -0.24, "greatest_eV": {"here": 0.78, "at_the_same_sites_in_the_perfect_film": 0.76}, "number_over_+0.8_eV": {"here": 0, "at_the_same_sites_in_the_perfect_film": 0}}, "rough_addition_to_the_shifts_beside_the_defect_if_it_were_alone,_with_no_background_or_free_carriers,_as_a_point_charge_in_the_film's_calculated_static_permittivity_eV": -0.22, "mean_seconds_for_one_hole_on_16_vCPUs,_with_the_last_two_starting_from_r²SCAN's_orbitals": {"the start in PBEsol": 292, "r²SCAN": 472, "LAK": 536, "HSE06": 3369}, "run_times": ["r²SCAN ground state, with core levels and field gradients, in VASP, 2 runs (180 to 181 atoms): 590 to 792 s each on 16 vCPUs (AMD EPYC, Intel Xeon).", "single points with a core hole in r²SCAN, then LAK, then HSE06, in VASP, 2 runs (181 atoms): 4,334 to 5,005 s each on 16 vCPUs (AMD EPYC).", "LAK ground state, with core levels and field gradients, in VASP (181 atoms): 854 s on 16 vCPUs (AMD EPYC).", "HSE06 ground state, with core levels and field gradients, in VASP (181 atoms): 3,683 s on 16 vCPUs (AMD EPYC)."]}